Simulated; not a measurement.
{"formula": "Ba2AuSn", "space_group": "P2_1/m", "property": "optical response and colour of a metal", "method": {"name": "r²SCAN", "program": "dft", "known_error": "In our tests on 21 metals, its reflectance near 633 nm missed the measured one by 4 percentage points in the median, but by 19 to 28 in copper, TiN and AuAl₂, and in an earlier test by 38 in VN."}, "notes": ["The spectrum is that of independent particles, without local fields or spin–orbit coupling. The free electrons' damping isn't calculated, but taken as 0.1 eV. The transitions between bands are smeared by 0.1 eV, and their lifetimes, which would smooth peaks and dips, are left out.", "A reflectance is a flat surface's at normal incidence, and the colour is that of its mirror reflection in daylight. They and ε are means over polarisations. The film is free-standing and has that mean ε, and the sunlight is AM1.5G. The sphere is far smaller than the wavelength, and a value for a range is a mean over photon energy. The dip is the lowest clear local minimum from 390 to 750 nm, and its place is only rough.", "r²SCAN puts the filled d bands of Au too high, so any transitions from them begin too low, in a true metal by some tenths of an eV.", "The lowest plasmon is taken as the first energy at which ε₁ rises through zero with an ε₂ under 2, or under 5 if that zero is sharp. The strongest peak of energy loss can lie far higher. Over 8 eV ε₁ often grazes zero, so the plasmon can be many eV wide, and another zero could have counted. Its energy hasn't been tested against measurement."], "values": {"unscreened_plasma_energy_of_free_electrons_eV": 2.13, "least_unscreened_plasma_energy_over_polarisations_eV": 1.46, "polarisation_of_plasmon_and_onset": "in the direction in which the crystal conducts best", "lowest_plasmon_eV": 9.36, "interband_onset_eV": null, "reflectance_percent": {"450 nm": 35, "550 nm": 44, "633 nm": 40, "650 nm": 42}, "permittivity_at_633_nm": {"ε1": 1.7, "ε2": 10}, "dip_in_reflectance": {"wavelength_nm": 410, "reflectance_percent": 26}, "interband_ε2": {"0.5 eV": 7.7, "0.75 eV": 13, "1 eV": 17, "1.25 eV": 20, "1.5 eV": 17, "2 eV": 10, "3 eV": 5.5, "5 eV": 7.5}, "colour_CIELAB": {"L*": 71, "a*": -7, "b*": 8, "C*": 11}, "sunlight_absorbed_by_an_opaque_piece_percent": 56, "daylight_through_a_10_nm_film_percent": 39, "width_of_hyperbolic_range_eV": 0.06, "absorption_of_a_small_sphere_in_water_um2_per_um3": {"400 to 700 nm": 24, "700 to 1350 nm": 7.0}, "mean_interband_ε2_from_800_to_2500_nm": 16}, "structure": {"cell": {"a": 6.647, "b": 4.956, "c": 9.576, "beta": 109.25}, "sites": [["Ba", "2e", 0.1989, 0.25, 0.4235], ["Ba", "2e", 0.7205, 0.25, 0.9369], ["Au", "2e", 0.176, 0.25, 0.7811], ["Sn", "2e", 0.6378, 0.25, 0.2829]], "relaxed_in": "r²SCAN", "starting_structure": "a calculated one from the Alexandria database"}, "ground_state": {"method": "r²SCAN", "program": "dft", "energy_above_hull_meV_per_atom": 73, "magnetic_order": "none"}, "notes_on_the_results": {"notes": ["The free electrons' plasma energy is 2.13 eV (2.9 along b, 1.7 at 8° from a and 1.5 nearly perpendicular to the ab plane). The plasmon is given for light polarised in the direction in which the crystal conducts best. That polarisation's ε₁ first rises through zero at 0.72 eV, but with an ε₂ of 18 that is too damped to count as a plasmon. The lowest zero that is sharp, or has little loss, is the plasmon at 9.36 eV.", "Up to 8 eV, the mean ε₂ of the transitions between bands has local peaks of 21 at 1.2 eV, 9.3 at 3.5 eV and 7.7 at 4.9 eV. For light polarised in the direction in which the crystal conducts best, the ε₂ of the transitions between bands is already over 1 at 0.3 eV, the lowest energy that is looked at, so no onset is given. A clear window, in which it stays under 1 just above the plasmon, is looked for only where the plasmon lies under 5 eV.", "At 633 nm, depending on the polarisation, the reflectance runs from 37 to 42%, a contrast of 5 points.", "Between 0.5 and 5 eV, a small sphere of it in water absorbs with its most prominent peak at 2.80 eV, where its cross-section for each volume is 34 μm² per μm³ and ε is −0.94 + 7.3i for the polarisation that absorbs most. By 5 eV that cross-section has risen further, to 68. The sphere's plasmon needs ε₁ near −3.5 and a small ε₂.", "From 0.46 eV to 0.52 eV the crystal is hyperbolic: ε₁ is negative for one polarisation and positive for another, and in both larger in size than ε₂. The loss matters least at 0.49 eV, where ε is −24 + 19i along b and 11 + 8.1i at 37° from c. Its lower end is set by the positive ε₁, and just beyond it ε is 7.5 + 8.3i at 36° from c. Its upper end is set by the negative ε₁, and just beyond it ε is −16 + 17i along b."]}, "run_times": {"this_property": ["r²SCAN single point with independent-particle optics (8 atoms, 240 k-points, 120-point k-mesh for the optics, 153 bands, k·p interpolation between the k-points): 3.2 min on 4 vCPUs (Intel Xeon)."]}}